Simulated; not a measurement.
{"formula": "Ti3TaSe8", "space_group": "R-3m", "property": "optical response and colour of a metal", "method": {"name": "r²SCAN+rVV10", "program": "dft", "known_error": "In our tests on 21 metals, its reflectance near 633 nm missed the measured one by 4 percentage points in the median, but by 19 to 28 in copper, TiN and AuAl₂, and in an earlier test by 38 in VN."}, "notes": ["The spectrum is that of independent particles, without local fields or spin–orbit coupling. The free electrons' damping isn't calculated, but taken as 0.1 eV. The transitions between bands are smeared by 0.1 eV, and their lifetimes, which would smooth peaks and dips, are left out.", "A reflectance is a flat surface's at normal incidence, and the colour is that of its mirror reflection in daylight. They and ε are means over polarisations. The film is free-standing and has that mean ε, and the sunlight is AM1.5G. The sphere is far smaller than the wavelength, and a value for a range is a mean over photon energy. The dip is the lowest clear local minimum from 390 to 750 nm, and its place is only rough.", "Local fields would change ε most for light polarised perpendicular to its layers.", "The lowest plasmon is taken as the first energy at which ε₁ rises through zero with an ε₂ under 2, or under 5 if that zero is sharp. The strongest peak of energy loss can lie far higher. Over 8 eV ε₁ often grazes zero, so the plasmon can be many eV wide, and another zero could have counted. Its energy hasn't been tested against measurement."], "values": {"unscreened_plasma_energy_of_free_electrons_eV": 2.78, "least_unscreened_plasma_energy_over_polarisations_eV": 1.1, "polarisation_of_plasmon_and_onset": "across c", "lowest_plasmon_eV": 19.79, "interband_onset_eV": null, "reflectance_percent": {"450 nm": 24, "550 nm": 29, "633 nm": 45, "650 nm": 46}, "permittivity_at_633_nm": {"ε1": -0.23, "ε2": 6.8}, "dip_in_reflectance": {"wavelength_nm": 480, "reflectance_percent": 22}, "interband_ε2": {"0.5 eV": 13, "0.75 eV": 10, "1 eV": 11, "1.25 eV": 13, "1.5 eV": 18, "2 eV": 6.2, "3 eV": 5.4, "5 eV": 9.3}, "plasmonic_quality_−ε1/ε2_at_633_nm": 0.03, "colour_CIELAB": {"L*": 63, "a*": 14, "b*": 12, "C*": 18}, "sunlight_absorbed_by_an_opaque_piece_percent": 60, "daylight_through_a_10_nm_film_percent": 61, "width_of_hyperbolic_range_eV": 0.04, "absorption_of_a_small_sphere_in_water_um2_per_um3": {"400 to 700 nm": 17, "700 to 1350 nm": 5.3}, "mean_interband_ε2_from_800_to_2500_nm": 13}, "structure": {"cell": {"a": 7.054, "c": 18.938}, "sites": [["Ti", "9d", 0.5, 0, 0.5], ["Ta", "3b", 0, 0, 0.5], ["Se", "6c", 0, 0, 0.2476], ["Se", "18h", 0.1657, 0.8343, 0.0843]], "relaxed_in": "r²SCAN+rVV10", "starting_structure": "a calculated one from the Alexandria database"}, "ground_state": {"method": "r²SCAN+rVV10", "program": "dft", "energy_above_hull_meV_per_atom": 8, "magnetic_order": "none"}, "notes_on_the_results": {"notes": ["The free electrons' plasma energy is 2.78 eV (3.3 across c and 1.1 along c). The plasmon is given for light polarised across c, where the crystal conducts best. That polarisation's ε₁ first rises through zero at 0.80 eV, but with an ε₂ of 17 that is too damped to count as a plasmon. The lowest zero that is sharp, or has little loss, is the plasmon at 19.79 eV.", "Up to 8 eV, the mean ε₂ of the transitions between bands has local peaks of 13 at 0.6 eV, 19 at 1.5 eV and 11 at 4.3 eV. For light polarised across c, the ε₂ of the transitions between bands is already over 1 at 0.3 eV, the lowest energy that is looked at, so no onset is given. A clear window, in which it stays under 1 just above the plasmon, is looked for only where the plasmon lies under 5 eV.", "At 633 nm, by axis, ε is −4.4 + 8.0i across c and 8.1 + 4.5i along c. Depending on the polarisation, it reflects 53% across c and 27% along c, a contrast of 26 points.", "Between 0.5 and 5 eV, a small sphere of it in water absorbs with its most prominent peak at 2.13 eV, where its cross-section for each volume is 27 μm² per μm³ and ε is −1.6 + 5.5i for the polarisation that absorbs most. By 5 eV that cross-section has risen further, to 47. The sphere's plasmon needs ε₁ near −3.5 and a small ε₂.", "From 5.33 eV to 7.00 eV, ε₁ is negative for one polarisation and positive for another, and that is the widest of several such stretches. But to count as hyperbolic it has to be larger in size than ε₂ in both, and no such range is 0.05 eV wide. Within that stretch it comes nearest at 5.72 eV, where ε is −1.8 + 5.9i across c and 2.5 + 6.1i along c.", "The remaining notes are on the crystal's structure and ground state.", "The crystal's relaxation began in space group C2/m with 12 atoms in the primitive cell, and ended within 0.03 Å of the higher symmetry of space group R-3m."]}, "run_times": {"this_property": ["r²SCAN+rVV10 single point with independent-particle optics (12 atoms, 6×6×6 k-mesh, 188 bands, k·p interpolation between the k-points): 80 s on 16 vCPUs (AMD EPYC)."]}}